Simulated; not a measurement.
{"formula": "AgMo6S8", "space_group": "R-3", "property": "surface energy and work function", "of": {"face": "(1 0 -1 1)", "terminations": ["Ag, with S at 0.85 Å beneath it as cut", "S, with MoS at 0.59 Å beneath it as cut"]}, "method": {"name": "r²SCAN on a slab", "program": "dft", "known_error": "In our r²SCAN tests, work functions were 0.2 eV too low on average and up to 0.7 (37 faces of 16 crystals), and five elements' mean surface energies within 21% of measurement; compounds' are untested."}, "notes": ["The surface stress is rough: in our test on one face of a metal, it went from 0.8 to 1.9 N/m with the mesh and the thickness.", "The cut breaks 4.7 Mo–S (2.47 Å), 2.4 Ag–S (2.41 Å) and 2.4 Mo–Mo (3.21 Å) bonds per nm², besides 7.1 Ag–S (3.22 Å) contacts, for the two new faces together.", "The slab's two sides differ, so its energy and stress are their means, and any pair of numbers is in the order of the terminations.", "The slab is bare and stoichiometric. A learned potential (PET-OMat) chose its cut and starting positions, from which r²SCAN relaxed it, with its middle held. A reconstruction may have been missed, and no other thickness was tried."], "caution": "Some of these results are doubtful; see the notes after them.", "values": {"mean_surface_energy_J_per_m2": 0.52, "work_function_eV": [4.9, 5.27], "mean_tensile_surface_stress_averaged_over_directions_N_per_m": -1.3, "outer_atoms_move_out_from_slab_middle_A": [{"Ag": -1.28}, {"S": -0.03}]}, "structure": {"cell": {"a": 9.368, "c": 10.828}, "sites": [["Ag", "3a", 0, 0, 0], ["Mo", "18f", 0.0136, 0.1729, 0.3929], ["S", "6c", 0, 0, 0.2223], ["S", "18f", 0.0192, 0.3821, 0.2514]], "relaxed_in": "r²SCAN", "starting_structure": "a calculated one from the Materials Project", "slab": {"atoms": 30, "thickness_A": 13.0, "surface_cell": {"a": 6.5, "b": 6.5, "gamma": 92.2}}}, "ground_state": {"method": "r²SCAN", "program": "dft", "energy_above_hull_meV_per_atom": 31, "magnetic_order": "none"}, "notes_on_the_results": {"notes": ["Relaxing forms new Ag–S bonds of 2.39 Å in place of severed ones.", "It moves Ag atoms by up to 1.4 Å, so the values are of a face that has rearranged, and may no longer end as it was cut.", "Another cut of this face gives 0.49 J/m²."]}, "run_times": {"this_property": ["The learned potential PET-OMat, first guess at the structure, which DFT may not use (15 atoms): 7 s on 4 vCPUs (Intel Xeon).", "The learned potential PET-OMat, screening and relaxations of candidate slabs, 3 runs (at most 112 atoms): from 2.2 min (1 face) to 6.1 min (13 faces) on 16 vCPUs (AMD EPYC), summing to 11 min.", "r²SCAN relaxation in a fixed cell, 4 runs (cell with vacuum): from 88 s (45 atoms, 24 k-points, 9 steps) to 2.5 min (60 atoms, 18 k-points, 10 steps) on 16 vCPUs (AMD EPYC), summing to 7.1 min.", "r²SCAN single point, 8 runs: from 37 s (15 atoms, 756 k-points) to 1.7 min (30 atoms, 450 k-points) on 16 vCPUs (AMD EPYC), summing to 8.2 min.", "Together these used 6.9 vCPU-hours.", "These runs were for 4 cuts of its faces together."]}}